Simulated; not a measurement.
{"formula": "Be2SnGeP4", "space_group": "I-4", "property": "refractive index and optical absorption", "method": {"name": "r²SCAN by independent particles, moved to HSE06's gap, without excitons, local fields, phonons or spin–orbit coupling", "program": "dft", "known_error": "In our tests on 54 crystals with direct gaps over 1.2 eV, it missed the refractive index measured below the gap by 3% on average, while Abbe numbers were about a quarter too high, and absorption near the edge was often only half the measured."}, "notes": ["The onsets share the error of HSE06's gap. In our tests on 150 semiconductors to which it gave 1 to 4 eV, HSE06 missed the measured gap by 0.3 eV on average, and was up to about 1 eV too narrow in ionic ones.", "Coordinates of k are in the reciprocal axes of the conventional cell.", "The remaining notes are on the crystal's structure and ground state.", "The gap in r²SCAN is typically 20 to 30% too narrow, by our tests."], "caution": "Some of these results are doubtful; see the notes after them.", "values": {"refractive_index_at_long_wavelengths": 3.06, "electronic_permittivity": 9.38, "refractive_index_at_589_nm": 3.39, "refractive_index_at_589_nm_by_polarisation": {"across c": 3.42, "along c": 3.31}, "birefringence_at_long_wavelengths": 0.078, "birefringence_at_589_nm": 0.111, "abbe_number": null, "onset_of_direct_absorption_at_1_per_μm_eV": 2.7, "onset_above_band_gap_eV": 1.08, "onset_of_direct_absorption_at_10_per_μm_eV": 3.11, "direct_absorption_at_589_nm_per_μm": 0.17, "efficiency_of_an_ideal_solar_cell_0.5_μm_thick_by_direct_absorption_percent": 8.2}, "structure": {"cell": {"a": 5.297, "c": 10.645}, "sites": [["Be", "2a", 0, 0, 0], ["Be", "2c", 0, 0.5, 0.25], ["Sn", "2b", 0, 0, 0.5], ["Ge", "2d", 0, 0.5, 0.75], ["P", "8g", 0.2121, 0.2351, 0.1302]], "relaxed_in": "r²SCAN", "starting_structure": "a calculated one from the Open Quantum Materials Database"}, "ground_state": {"method": "r²SCAN", "program": "dft", "energy_above_hull_meV_per_atom": 14, "magnetic_order": "none"}, "notes_on_the_results": {"notes": ["Every transition is moved up by 0.40 eV, which makes the least direct gap 1.85 eV, as in HSE06. The band gap in HSE06 is 1.62 eV, and without phonons nothing is absorbed between the two.", "The transition across r²SCAN's least direct gap, at a point near k = (0, 0, 0.07), is weak: its Kane energy 2|p|²/m is 0.05 eV, as a mean over polarisations (0.08 across c and 0.00 along c). That is summed over the 2 transitions within about 0.03 eV of the lowest. The first transition at that point whose mean Kane energy is 1 eV or more lies 1.16 eV higher.", "Direct absorption that is under 1 per μm, but can still matter in a thick piece, begins at the least direct gap of 1.85 eV.", "Some polarisation reaches 1 per μm at 2.68 eV, and at 2.76 eV all of them do, a spread of 0.08 eV. By axis, it is first reached at 2.68 eV across c and 2.76 eV along c.", "Up to 9 eV, the mean ε₂, smoothed, has a peak of 22 at 5.1 eV.", "Light of 589 nm lies above the direct gap, so the index there is the real part of a complex one, which we haven't tested and which can change fast with the wavelength. The mean index rises by 0.3061 from 656 to 486 nm, for an Abbe number of 7.8, which doesn't count, since the crystal absorbs at or near those wavelengths.", "Sunlight (AM1.5G) offers 24.7 mA/cm² above the band gap of 1.62 eV, of which a film 500 nm thick on a mirror, with no reflection at its front, absorbs 6.9. With only the radiative loss of a perfect absorber with that gap, a film's efficiency would be 8.2%."]}, "run_times": {"this_property": ["HSE06 single point with band energies, 2 runs (8 atoms, 5×5×5 k-mesh): 31 s (bands at 1 k-point) and 44 s (bands at 3 k-points) on 16 vCPUs (AMD EPYC).", "r²SCAN single point with independent-particle optics, 2 runs (8 atoms, 128 k-points): 9 s (1 k-point for the optics, 12 empty bands) and 72 s (30 empty bands) on 4 vCPUs (AMD EPYC).", "Together these used 25 vCPU-minutes."]}}